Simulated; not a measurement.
{"formula": "SrPdNpO6", "space_group": "P-31c", "property": "magnetic ground state among collinear orders", "method": {"name": "r²SCAN", "program": "dft", "known_error": "On compounds of Ce, Yb and the actinides in our tests, it told rightly whether a magnet has a net moment or is an antiferromagnet in 29 of 41, and gave moments to 30 of 43 that have no magnetic order."}, "notes": ["The moments are spins alone, and a site's is that within a sphere whose radius is about 0.4 of its atom's shortest bond.", "The values with spin–orbit coupling rest on a further run, with no atom moved and the spins started along c. All the others leave it out. A small change in an actinide's spin doesn't show that the coupling matters little.", "A partly filled 5f shell has several states in r²SCAN, and a calculation can end in one that is up to 0.1 eV per atom above the lowest, with another gap and another ranking of the magnetic orders.", "The moments on neptunium are the spins alone, without the orbital moment, which opposes the spin and is usually as large or larger. The real moments on neptunium, and their order, may be quite different, or they may vanish.", "r²SCAN puts the filled 5f levels of neptunium too high and the empty ones too low, so the real gap may be much wider than r²SCAN's, as it was by 1.5 to 2 eV in our tests of three dioxides.", "With spin–orbit coupling a gap in r²SCAN is usually too narrow, so it needn't be nearer the real one than the gap without."], "caution": "Some of these results are doubtful; see the notes after them.", "values": {"magnetic_order": "ferromagnetic", "kind_of_order_is_decided_in_this_method": false, "net_moment_μB_per_formula_unit": 1.0, "magnetisation_T": 0.087, "site_moments_μB": {"Np": 1.04, "O": -0.04}, "with_spin_orbit": {"sizes_of_spin_moments_μB": {"Np": 0.95}, "net_spin_moment_μB_per_formula_unit": 0.94}, "without_it_on_the_same_k_points": {"sizes_of_spin_moments_μB": {"Np": 1.04}, "net_spin_moment_μB_per_formula_unit": 1.0}, "list_of_orders": [{"order": "spins opposed in 2/3 of the Np–Np pairs at 5.32 Å and 1/3 at 6.29 Å", "energy_meV_per_magnetic_atom": -0.1}, {"order": "parallel spins", "energy_meV_per_magnetic_atom": 0}, {"order": "spins opposed in 2/3 of the Np–Np pairs at 5.32 Å and half at 6.29 Å", "energy_meV_per_magnetic_atom": 0.0}, {"order": "spins opposed in 2/3 of the Np–Np pairs at 5.32 Å and 2/3 at 6.29 Å", "energy_meV_per_magnetic_atom": 0.0}]}, "structure": {"cell": {"a": 5.318, "c": 10.973}, "sites": [["Sr", "2b", 0, 0, 0], ["Pd", "2c", "1/3", "2/3", 0.25], ["Np", "2d", "2/3", "1/3", 0.25], ["O", "12i", 0.0083, 0.366, 0.1476]], "relaxed_in": "r²SCAN", "starting_structure": "a calculated one from the Alexandria database"}, "ground_state": {"method": "r²SCAN", "program": "dft", "energy_above_hull_meV_per_atom": 48}, "notes_on_the_results": {"notes": ["By their coarse meshes of k-points, the list's energies can be several meV off.", "The lowest orders that were compared lie within 1 meV per magnetic atom of each other, so in this method the crystal would order only below about 10 K, if at all, unless other pairs of spins couple more strongly.", "The magnetic order is undecided, since the lowest states are too close to rank with confidence. One of them has opposed spins and no net moment, and the values are for another.", "This is the lowest state found from seven collinear starts. The list's distances and energies, per Np, are from rougher runs with fewer k-points, on the structure relaxed from parallel spins. The differences below zero are too small for those runs to tell, and the lowest had no final run. The list leaves out further states, from 0.0 up."]}}